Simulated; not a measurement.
{"formula": "Cu3Sn", "space_group": "Fm-3m", "property": "optical response and colour of a metal", "method": {"name": "r²SCAN", "program": "dft", "known_error": "In our tests on 21 metals, its reflectance near 633 nm missed the measured one by 4 percentage points in the median, but by 19 to 28 in copper, TiN and AuAl₂, and in an earlier test by 38 in VN."}, "notes": ["The spectrum is that of independent particles, without local fields or spin–orbit coupling. The free electrons' damping isn't calculated, but taken as 0.1 eV. The transitions between bands are smeared by 0.1 eV, and their lifetimes, which would smooth peaks and dips, are left out.", "A reflectance is a flat surface's at normal incidence, and the colour is that of its mirror reflection in daylight. They and ε are means over polarisations. The film is free-standing and has that mean ε, and the sunlight is AM1.5G. The sphere is far smaller than the wavelength, and a value for a range is a mean over photon energy.", "r²SCAN puts the filled d bands of Cu too high, so any transitions from them begin too low, in a true metal by some tenths of an eV.", "The lowest plasmon is taken as the first energy at which ε₁ rises through zero with an ε₂ under 2, or under 5 if that zero is sharp. The strongest peak of energy loss can lie far higher. Over 8 eV ε₁ often grazes zero, so the plasmon can be many eV wide, and another zero could have counted. Its energy hasn't been tested against measurement.", "The remaining notes are on the crystal's structure and ground state.", "r²SCAN puts grey tin, the reference for Sn, about 0.1 eV per atom too far below white tin, the metal (against the real difference in Mehl et al., arXiv:2010.07168). So a metal's formation energy can be about 0.1 eV too high for each Sn atom, as our fit to measured intermetallics also finds, with a wide scatter. That changes its energy above the hull only where elemental Sn is a competing phase."], "caution": "The crystal's structure or ground state is in some doubt; see the notes after the results.", "structure": {"cell": {"a": 6.082}, "sites": [["Cu", "4a", 0, 0, 0], ["Cu", "8c", 0.25, 0.25, 0.25], ["Sn", "4b", 0.5, 0.5, 0.5]], "relaxed_in": "r²SCAN", "starting_structure": "a calculated one from the Materials Project"}, "values": {"unscreened_plasma_energy_of_free_electrons_eV": 7.85, "lowest_plasmon_eV": 13.57, "interband_onset_eV": null, "reflectance_percent": {"450 nm": 62, "550 nm": 61, "633 nm": 56, "650 nm": 54}, "permittivity_at_633_nm": {"ε1": 4.3, "ε2": 27}, "interband_ε2": {"0.5 eV": 22, "0.75 eV": 4.6, "1 eV": 1.9, "1.25 eV": 1.1, "1.5 eV": 2.2, "2 eV": 27, "3 eV": 14, "5 eV": 7.1}, "colour_CIELAB": {"L*": 82, "a*": -3, "b*": -1, "C*": 3}, "sunlight_absorbed_by_an_opaque_piece_percent": 31, "daylight_through_a_10_nm_film_percent": 17, "absorption_of_a_small_sphere_in_water_um2_per_um3": {"400 to 700 nm": 13, "700 to 1350 nm": 7.7}, "mean_interband_ε2_from_800_to_2500_nm": 4.0}, "ground_state": {"method": "r²SCAN", "program": "dft", "energy_above_hull_meV_per_atom": 89, "magnetic_order": "none"}, "notes_on_the_results": {"notes": ["The mean ε₁ first rises through zero at 1.54 eV, but with an ε₂ of 5.3 that is too damped to count as a plasmon. The lowest zero that is sharp, or has little loss, is the plasmon at 13.57 eV.", "Up to 8 eV, the mean ε₂ of the transitions between bands has a local peak of 27 at 2.1 eV. It is already over 1 at 0.3 eV, the lowest energy that is looked at, so no onset is given. A clear window, in which it stays under 1 just above the plasmon, is looked for only where the plasmon lies under 5 eV.", "Between 0.5 and 5 eV, a small sphere of it in water absorbs with its most prominent peak at 1.49 eV, where its cross-section for each volume is 40 μm² per μm³ and ε is −4.3 + 3.8i. By 5 eV that cross-section has risen further, to 69. The sphere's plasmon needs ε₁ near −3.5 and a small ε₂.", "The remaining notes are on the crystal's structure and ground state.", "Another structure of this formula, one from the Materials Project in space group P6_3/mmc, lies 62 meV per atom below the crystal."]}, "run_times": {"this_property": ["r²SCAN single point with independent-particle optics (4 atoms, 1,024 k-points, 19 empty bands): 50 s on 4 vCPUs (AMD EPYC)."]}}